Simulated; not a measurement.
{"formula": "BaLaIr", "space_group": "P-3m1", "property": "Bader charges", "method": {"name": "r²SCAN+rVV10, with Bader's analysis of the density", "program": "our DFT code", "known_error": "In our tests on over 100 crystals, our DFT code's and VASP's mean charges of an element differed by 0.01 e in the median, and by about 0.3 e at most, in perchlorates, where our DFT code's match a calculation with all the electrons."}, "notes": ["A Bader charge is not an oxidation state: in a salt it's usually smaller, and in an alloy it also counts how the atoms share the space.", "Our own script averages the atoms' charges, and gives any maximum of the density on a bond between two like atoms of a non-metal or metalloid to those atoms.", "Electrons between the atoms, as in an electride, count as an atom's unless the density has a maximum there.", "The values leave out spin–orbit coupling."], "values": {"mean_charges_e": {"Ba": 0.85, "La": 1.2, "Ir": -2.04}, "mean_basin_volumes_Å3": {"Ba": 50.0, "La": 25.1, "Ir": 40.4}}, "structure": {"cell": {"a": 4.621, "c": 12.49}, "sites": [["Ba", "2c", 0, 0, 0.1837], ["La", "2d", "1/3", "2/3", 0.4054], ["Ir", "2d", "1/3", "2/3", 0.6631]], "relaxed_in": "r²SCAN+rVV10", "starting_structure": "a calculated one from the Alexandria database"}, "ground_state": {"method": "r²SCAN+rVV10", "program": "our DFT code", "energy_above_hull_meV_per_atom": 60, "magnetic_order": "none"}, "run_times": {"this_property": ["Our DFT code, r²SCAN+rVV10 single point with Bader charges (6 atoms, 432 k-points): 32 s on 4 vCPUs (AMD EPYC)."]}}